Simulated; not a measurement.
{"formula": "MnFe4IrSi2", "space_group": "P-4m2", "property": "orbital make-up of the electronic states", "method": {"name": "r²SCAN, with Löwdin's projections of the states", "program": "our DFT code", "known_error": "In our tests on 61 crystals, our DFT code and VASP agreed within 0.05 eV on a centre and 1 point on a share nine times in ten, but another choice of orbitals often changes a share by 10 to 60% of itself, and typically moves a centre by 0.1 eV, or by 0.3 for an early metal's d and 0.7 for a metal's p."}, "notes": ["Our DFT code projects the states on free atoms' orbitals, made orthogonal by Löwdin's method, and our own script averages over energy, so counts and shares are approximate.", "A shell's centre is the mean energy of the middle 80% of its filled states, over all its element's atoms, and its marks are the means around their 10% and 90% points. Its count includes its share of the bonds, so a formally empty shell has one too.", "Energies are from the Fermi level, and states are counted down to −12 eV, or −17 for Si 3p. A shell may have gaps between its marks, so its centre is a mean and needn't be a level. Weight in a distant band can pull a mark far out, and the centre too.", "Densities of states are of both spins, and are converged to about 5%, except beside narrow peaks and in dips. Those at the Fermi level are averaged over about 0.1 eV, so beside a steep edge they take in its tail.", "The rest of the states lies in shells that aren't named, such as most elements' outer s, or in no orbital, as between the atoms. Most metals' empty p shells aren't projected on, so their neighbours' counts and shares take in part of that weight.", "These states are calculated without spin–orbit coupling, which would split Ir 5d.", "The remaining notes are on the crystal's structure and ground state.", "r²SCAN puts the magnetic metals Cr, Fe and Co too low in energy beside many of their compounds, so one that has been made can seem unstable, most of all where that element is among its competing phases.", "r²SCAN can give a metal moments that are too large, or that the real one lacks, and can choose the wrong order."], "structure": {"cell": {"a": 4.098, "c": 5.634}, "sites": [["Mn", "1a", 0, 0, 0], ["Fe", "1b", 0.5, 0.5, 0], ["Fe", "1d", 0, 0, 0.5], ["Fe", "2g", 0, 0.5, 0.2376], ["Ir", "1c", 0.5, 0.5, 0.5], ["Si", "2g", 0, 0.5, 0.7531]], "relaxed_in": "r²SCAN", "starting_structure": "a calculated one from the Open Quantum Materials Database"}, "values": {"filled_shells": {"Mn 3d": {"electrons_per_atom": 6.0, "centre_eV": -2.26, "lower_mark_eV": -4.8, "upper_mark_eV": -0.7}, "Fe 3d": {"electrons_per_atom": 6.8, "centre_eV": -2.6, "lower_mark_eV": -5.0, "upper_mark_eV": -0.8}, "Ir 5d": {"electrons_per_atom": 8.2, "centre_eV": -4.02, "lower_mark_eV": -6.5, "upper_mark_eV": -1.2}, "Si 3p": {"electrons_per_atom": 3.1, "centre_eV": -4.93, "lower_mark_eV": -7.2, "upper_mark_eV": -1.9}}, "states_at_the_fermi_level_per_eV_per_atom": 0.46, "mean_states_per_eV_per_atom_in_ranges_from_the_fermi_level": {"−1.5 to 0 eV": 0.97, "−0.3 to 0 eV": 0.5, "0 to 0.3 eV": 0.49, "0 to 1.5 eV": 0.52}, "shares_at_the_fermi_level_percent": {"Fe 3d": 47, "Mn 3d": 20, "Ir 5d": 12, "Si 3p": 10, "the rest": 11}, "states_at_the_fermi_level_per_eV_per_atom_of_its_element": {"Mn 3d": 0.76, "Fe 3d": 0.43, "Ir 5d": 0.43, "Si 3p": 0.18}}, "ground_state": {"method": "r²SCAN", "program": "our DFT code", "energy_above_hull_meV_per_atom": 100, "magnetic_order": "ferromagnetic"}, "notes_on_the_results": {"notes": ["Within 1.5 eV of the Fermi level the density of states, per eV and atom and averaged over about 0.1 eV, is highest (1.55) at −1.30 eV. Within 1.5 eV of the Fermi level it is lowest (0.28) at +0.95 eV."]}, "run_times": {"this_property": ["Our DFT code, r²SCAN single point with density of states (8 atoms, 567 k-points, 3,072-point k-mesh for the density of states, spin-polarised): 59 s on 16 vCPUs (Intel Xeon)."]}}